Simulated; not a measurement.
{"formula": "Ra4Cu2Sc2O9", "space_group": "Fmmm", "property": "altermagnetism and spin splitting", "method": {"name": "r²SCAN+U (U = 3 eV on Cu)", "program": "dft", "known_error": "Its classing of a given order agreed with a second analysis for all 137 antiferromagnets in our tests, so it is as sure as the calculated order and structure."}, "notes": ["The values leave out spin–orbit coupling.", "The remaining notes are on the crystal's structure and ground state.", "Nearly all the compounds of Ra from which the hull is built are copies of like elements' compounds, so a missing competing phase is likelier than usual.", "In our tests on ten oxides and oxychlorides of divalent Cu, the gap in r²SCAN with a U missed measured ones by 0.4 eV on average, and was from 1.0 too narrow to 0.4 too wide.", "r²SCAN+U can choose the wrong magnetic order, or give one to a crystal that really has none."], "values": {"is_altermagnet": false, "largest_spin_moment_within_a_sphere_μB": 0.43}, "structure": {"cell": {"a": 8.401, "b": 8.477, "c": 15.976}, "sites": [["Ra", "16n", 0.247, 0, 0.1302], ["Cu", "8h", 0, 0.2237, 0], ["Sc", "8c", 0, 0.25, 0.25], ["O", "4a", 0, 0, 0], ["O", "8f", 0.25, 0.25, 0.25], ["O", "8i", 0, 0, 0.2449], ["O", "16m", 0, 0.2327, 0.3882]], "relaxed_in": "r²SCAN+U (U = 3 eV on Cu)", "starting_structure": "a guess, made by putting other elements into another crystal's structure, with its cell estimated from like compounds, by learned potentials and a fit to DFT's volumes"}, "ground_state": {"method": "r²SCAN+U", "program": "dft", "energy_above_hull_meV_per_atom": 0, "magnetic_order": "antiferromagnetic"}, "notes_on_the_results": {"notes": ["In the calculated order, spins are opposed in all of the Cu–Cu pairs at 3.79 Å and in half at 4.22 Å. The real crystal's pattern can be another.", "It isn't an altermagnet, since a translation takes one spin's atoms to the other's, which makes the two spins' bands the same at every k-point. None of the orders that were searched is one."]}}